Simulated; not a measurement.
{"formula": "Cu2CoSnS4", "space_group": "I-42m", "property": "the band gap in the modified Becke–Johnson potential, a semilocal stand-in for a hybrid", "method": {"name": "the mBJ potential, starting from the crystal as relaxed in r²SCAN", "program": "VASP 6.6.1", "run_in": "mBJ", "in_general": "Tran and Blaha's potential (2009) is made for gaps. It is self-consistent on the ground state's structure and magnetic order, without spin–orbit coupling. In our tests against measured gaps, it erred by 0.2 eV without bias for 29 common s–p semiconductors, where r²SCAN was 0.55 too low. mBJ averaged 0.7 too low for wide-gap insulators, 0.4 for empty d shells and 1.3 for copper(I). Open d shells can be far off. VASP gives the potential and its levels, and our own scripts find the band edges.", "caveats": ["The authors of mBJ fitted its two parameters to the measured band gaps of 23 solids, and this crystal may have been among them."]}, "values": {"band_gap_in_mBJ_in_eV": 0.93, "excess_of_the_least_direct_gap_over_the_band_gap_in_mBJ_in_eV": 0.05}, "structure": {"cell": {"a": 5.382, "c": 10.712}, "sites": [["Cu", "4d", 0, 0.5, 0.25], ["Co", "2a", 0, 0, 0], ["Sn", "2b", 0, 0, 0.5], ["S", "8i", 0.2369, 0.2369, 0.1315]], "relaxed_in": "r²SCAN", "starting_structure": "a measured one from the Crystallography Open Database"}, "notes_on_the_results": {"notes": ["Band gap in mBJ, by VASP, on the structure and in the magnetic order that r²SCAN gave: 0.93 eV, indirect. The least direct gap is 0.97 eV. That is in the zone of the magnetic cell, which is twice as large as the crystal's primitive cell and folds its bands.", "The potential's strength c, which follows from the cell's mean of |∇ρ|/ρ, is 1.27. Becke and Johnson's own potential has c = 1.", "Band gap in r²SCAN itself, by our DFT code in the ground state: 0.69 eV, indirect.", "Moments within atomic spheres in mBJ: Co 2.41 μB (r²SCAN has 2.25)."]}, "run_times": {"this_calculation": ["VASP, mBJ ground state and band-edge search, including its r²SCAN start (16 atoms, 64 k-points, spin-polarised): 52 min on 16 vCPUs (AMD EPYC)."]}}